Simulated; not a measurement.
{"material": "amorphous Si₆₅H₁₉N₁₆ at 2.004 g/cm³", "nominal_atomic_percent": {"H": 19.0, "N": 16.0, "Si": 65.0}, "how_its_cells_were_made": "Learned potentials (NEPs) cooled 6 melts of about 114 atoms (starting temperature 3000 to 3400 K) at 6.5 to 28 K/ps, at the stated density. Of several coolings of each, the amorphous one of lowest energy was annealed by the learned potential PET-MAD. The amorphous ones were 6 from NEP89. VASP, in r²SCAN+rVV10 without spin, then relaxed each glass's atoms at 0 K. Springs hindered gas molecules from forming while it was hot. The density is an input. So fast a quench leaves far more dangling bonds than a real film has, and the composition may really crystallise or unmix.", "cell": "Number 5 of 6. One cell's values scatter about the glass's.", "atoms_in_the_cell": {"H": 22, "N": 18, "Si": 75}, "structure": {"method": "A learned potential's quench, last relaxed in r²SCAN+rVV10 by our DFT code.", "cubic_cell_side_angstrom": 12.542, "positions_angstrom": {"H": [[4.1, 8.57, 4.51], [0.76, 9.33, 3.46], [1.53, 12.13, 0.8], [8.2, 3.94, 3.78], [6.33, 9.05, 1.01], [7.32, 11.53, 3.48], [2.72, 10.26, 1.86], [4.71, 6.43, 5.24], [1.63, 6.39, 5.59], [2.05, 3.02, 5.65], [2.0, 11.48, 11.09], [5.14, 10.27, 4.93], [9.3, 1.78, 2.82], [6.57, 4.42, 2.26], [11.51, 6.38, 3.47], [0.52, 3.36, 4.03], [9.51, 2.52, 5.26], [5.22, 5.12, 3.47], [11.18, 5.87, 5.28], [2.85, 5.37, 3.03], [4.78, 11.23, 2.58], [8.37, 1.5, 7.93]], "N": [[0.53, 11.72, 4.48], [7.16, 11.6, 7.85], [5.11, 1.48, 0.48], [1.55, 11.88, 7.32], [5.79, 1.57, 8.23], [4.04, 3.04, 2.47], [0.1, 10.27, 9.64], [10.3, 4.8, 7.49], [8.98, 0.93, 3.27], [3.53, 0.32, 9.47], [4.42, 11.78, 7.13], [6.82, 2.74, 5.74], [2.61, 10.16, 8.71], [7.66, 3.97, 8.07], [6.23, 1.35, 3.12], [4.31, 1.86, 5.24], [6.31, 0.02, 5.66], [6.64, 3.7, 1.54]], "Si": [[8.66, 4.85, 6.93], [2.78, 1.81, 2.42], [10.17, 10.19, 3.63], [10.24, 8.18, 7.14], [3.55, 0.62, 0.51], [0.57, 2.49, 2.82], [8.2, 7.72, 10.68], [0.67, 1.78, 10.45], [5.18, 5.81, 10.49], [6.11, 7.91, 7.33], [2.75, 8.86, 9.88], [8.07, 7.08, 6.33], [3.12, 11.73, 8.21], [5.97, 1.58, 4.83], [8.62, 9.46, 5.29], [2.38, 6.86, 8.7], [11.66, 10.27, 12.48], [5.55, 2.42, 1.86], [4.79, 8.26, 10.86], [7.53, 0.22, 2.67], [4.76, 1.59, 9.68], [11.27, 6.06, 6.76], [12.4, 10.05, 4.42], [7.39, 7.76, 4.15], [10.98, 10.4, 10.18], [4.76, 11.6, 5.43], [0.04, 12.16, 0.93], [9.66, 12.22, 9.75], [8.42, 3.87, 9.67], [6.02, 1.12, 11.57], [0.94, 10.38, 8.14], [4.67, 6.31, 8.26], [5.24, 7.83, 5.13], [11.98, 7.11, 10.65], [8.34, 3.43, 5.17], [7.62, 11.01, 9.43], [11.77, 1.43, 12.25], [3.78, 3.78, 10.07], [0.91, 5.42, 9.87], [9.57, 0.78, 11.81], [10.61, 3.54, 8.71], [6.31, 3.08, 7.42], [10.17, 12.53, 4.09], [3.9, 4.43, 3.51], [3.49, 3.4, 5.6], [2.45, 0.34, 10.89], [1.56, 3.76, 11.34], [8.81, 7.99, 0.41], [5.89, 0.08, 7.42], [9.73, 9.96, 1.27], [8.01, 11.53, 6.32], [6.68, 11.43, 11.57], [0.39, 3.34, 8.65], [5.4, 9.73, 0.05], [4.26, 4.16, 7.67], [10.18, 8.24, 9.54], [10.74, 6.66, 0.06], [10.25, 4.55, 1.01], [12.42, 9.03, 6.53], [6.6, 8.88, 9.42], [7.97, 2.38, 11.41], [10.51, 6.43, 2.37], [7.49, 5.54, 11.03], [10.2, 12.24, 6.39], [8.16, 6.61, 2.23], [0.65, 9.14, 10.95], [3.29, 0.66, 4.48], [12.3, 0.26, 3.22], [1.46, 12.42, 5.72], [9.85, 1.32, 8.04], [12.32, 3.43, 0.8], [3.94, 10.98, 1.37], [0.94, 6.91, 6.82], [7.9, 4.18, 0.43], [8.36, 11.84, 0.61]]}}, "density": {"method": "It's an input.", "g_per_cm3": 2.0}, "pressure": {"method": "The static pressure at that density, in r²SCAN+rVV10 by our DFT code.", "known_error": "It was within 1.5 GPa of VASP's in 19 films. It depends on the quench, and isn't a prediction of a deposited film's stress.", "gpa": -0.8}, "thermal_conductivity": {"method": "Calculated by the harmonic theory of Allen and Feldman, in r²SCAN+rVV10 without spin, by our plane-wave PAW DFT code. That relaxed the cell's atoms again at its volume, to 0.003 eV/Å, and found its force constants by perturbation theory, at 500 eV and the k-point (¼, ¼, ¼). They were interpolated to 4×4×4 wavevectors. The long-ranged forces of the Born charges are left out in this cell, where the filled and empty levels at that k-point, which may be a defect's, lie within 0.5 eV, and the levels there are smeared by 0.05 eV. A mode's diffusivity sums its couplings to the others by the heat flux, and we gave that sum's delta function a Gaussian's standard deviation of 1.2 meV, which is four spacings of the lower half of the modes. The modes have Bose–Einstein statistics, and the structure is frozen at every temperature. Anharmonicity, the long free paths of sound waves, any electrons' heat and a film's interfaces are left out.", "known_error": "It failed its check, and can read far too low. For 17 films of silicon nitride, silicon and carbon at room temperature, it gave a median 0.7 of the measured value, and 0.4 to 1.0 for eight in ten. It told them apart no better than one constant does. Hydrogenated silicon came out at a third of the measured value, and a bulk diamond-like carbon at under a tenth. Three carbon films read 0.8 to 1.5 at room temperature, and 0.4 to 0.9 at 100 K.", "at_300_k_w_per_m_k": 0.525, "along_x_y_and_z_at_300_k_w_per_m_k": [0.529, 0.484, 0.562], "by_temperature_w_per_m_k": {"100 K": 0.305, "150 K": 0.403, "200 K": 0.463, "250 K": 0.5, "300 K": 0.525, "400 K": 0.553, "500 K": 0.568, "600 K": 0.576}}, "run_times": ["r²SCAN+rVV10 relaxation, perturbation theory and Allen–Feldman sums in our DFT code (115 atoms): 1,813 s on 16 vCPUs (AMD EPYC)."]}